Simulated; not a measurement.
{"formula": "Li2CaNpCl8", "space_group": "P-1", "property": "magnetic ground state among collinear orders", "method": {"name": "r²SCAN+U (U = 1 eV on Np)", "program": "dft", "known_error": "Our tests don't give its error for the magnetic order of a compound of Np or Pu, and it can choose the wrong order, or give one to a crystal that really has none."}, "notes": ["The moments are spins alone, and a site's is that within a sphere whose radius is about 0.4 of its atom's shortest bond.", "The values with spin–orbit coupling rest on a further run, with no atom moved and the spins started along c. All the others leave it out. A small change in an actinide's spin doesn't show that the coupling matters little.", "The moments on neptunium are the spins alone, without the orbital moment, which opposes the spin and is usually as large or larger. The real moments on neptunium, and their order, may be quite different, or they may vanish."], "caution": "Some of these results are doubtful; see the notes after them.", "structure": {"cell": {"a": 6.478, "b": 6.612, "c": 8.234, "alpha": 73.76, "beta": 89.72, "gamma": 78.22}, "sites": [["Li", "2i", 0.4534, 0.3637, 0.1743], ["Ca", "1a", 0, 0, 0], ["Np", "1b", 0, 0, 0.5], ["Cl", "2i", 0.1143, 0.2245, 0.6859], ["Cl", "2i", 0.1173, 0.2382, 0.2076], ["Cl", "2i", 0.3703, 0.7504, 0.5526], ["Cl", "2i", 0.3818, 0.7372, 0.0522]], "relaxed_in": "r²SCAN+U (U = 1 eV on Np)", "starting_structure": "a calculated one from the Alexandria database"}, "values": {"magnetic_order": "ferromagnetic", "kind_of_order_is_decided_in_this_method": false, "net_moment_μB_per_formula_unit": 3.0, "magnetisation_T": 0.11, "site_moments_μB": {"Np": 2.86}, "with_spin_orbit": {"sizes_of_spin_moments_μB": {"Np": 2.72}, "net_spin_moment_μB_per_formula_unit": 2.87}, "without_it_on_the_same_k_points": {"sizes_of_spin_moments_μB": {"Np": 2.86}, "net_spin_moment_μB_per_formula_unit": 3.0}, "list_of_orders": [{"order": "spins opposed in all of the Np–Np pairs at 6.48 Å, none at 6.61 Å and none at 8.23 Å", "energy_meV_per_magnetic_atom": -0.7}, {"order": "spins opposed in none of the Np–Np pairs at 6.48 Å, all at 6.61 Å and all at 8.23 Å", "energy_meV_per_magnetic_atom": -0.7}, {"order": "spins opposed in none of the Np–Np pairs at 6.48 Å, none at 6.61 Å and all at 8.23 Å", "energy_meV_per_magnetic_atom": -0.7}, {"order": "spins opposed in none of the Np–Np pairs at 6.48 Å, all at 6.61 Å and none at 8.23 Å", "energy_meV_per_magnetic_atom": -0.7}, {"order": "parallel spins", "energy_meV_per_magnetic_atom": 0}]}, "ground_state": {"method": "r²SCAN+U", "program": "dft", "energy_above_hull_meV_per_atom": 24}, "notes_on_the_results": {"notes": ["By their coarse meshes of k-points, the list's energies can be several meV off.", "The lowest orders that were compared lie within 1 meV per magnetic atom of each other, so in this method the crystal would order only below about 10 K, if at all, unless other pairs of spins couple more strongly.", "The magnetic order is undecided, since the lowest states are too close to rank with confidence. One of them has opposed spins and no net moment, and the values are for another.", "This is the lowest state found from nine collinear starts. The list's distances and energies, per Np, are from rougher runs with fewer k-points, on the structure relaxed from parallel spins. With the full k-points, and relaxed only where that promised a gain, the best other state lies within 0.1 meV per Np of it. In the rougher runs, an opposed order at −0.6 meV per Np has a gap in r²SCAN+U that is 0.09 eV wider than parallel spins'. The list leaves out further states, from −0.6 up.", "The electrons with a U may settle in several states, and this is the lowest that a search found in this cell."]}}